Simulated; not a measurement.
{"formula": "HgCd3Se4", "space_group": "Pmn2_1", "property": "refractive index and optical absorption", "method": {"name": "r²SCAN+rVV10 by independent particles, moved to HSE06's gap, without excitons, local fields, phonons or spin–orbit coupling", "program": "dft", "known_error": "In our tests on 54 crystals with direct gaps over 1.2 eV, it missed the refractive index measured below the gap by 3% on average, while Abbe numbers were about a quarter too high, and absorption near the edge was often only half the measured."}, "notes": ["The onsets share the error of HSE06's gap. In our tests on 150 semiconductors to which it gave 1 to 4 eV, HSE06 missed the measured gap by 0.3 eV on average, and was up to about 1 eV too narrow in ionic ones.", "The remaining notes are on the crystal's structure and ground state.", "Without spin–orbit coupling, a narrow gap in r²SCAN+rVV10 of a compound of Sb, Te, Hg or Tl can be too wide as well as too narrow.", "With spin–orbit coupling a gap in r²SCAN+rVV10 is usually too narrow, so it needn't be nearer the real one than the gap without."], "caution": "Some of these results are doubtful; see the notes after them.", "values": {"refractive_index_at_long_wavelengths": 2.63, "electronic_permittivity": 6.9, "refractive_index_at_589_nm": 2.73, "refractive_index_at_589_nm_by_polarisation": {"along a": 2.73, "along b": 2.72, "along c": 2.75}, "birefringence_at_long_wavelengths": 0.005, "birefringence_at_589_nm": 0.023, "abbe_number": null, "onset_of_direct_absorption_at_1_per_μm_eV": 1.18, "onset_above_band_gap_eV": 0.04, "onset_of_direct_absorption_at_10_per_μm_eV": 2.63, "direct_absorption_at_589_nm_per_μm": 7.3, "efficiency_of_an_ideal_solar_cell_0.5_μm_thick_by_direct_absorption_percent": 31.7}, "structure": {"cell": {"a": 8.643, "b": 7.488, "c": 7.061}, "sites": [["Hg", "2a", 0, 0.1661, 0], ["Cd", "2a", 0, 0.8335, 0.5008], ["Cd", "4b", 0.25, 0.6665, 0.0006], ["Se", "2a", 0, 0.1665, 0.6222], ["Se", "2a", 0, 0.8311, 0.1261], ["Se", "4b", 0.2485, 0.6658, 0.626]], "relaxed_in": "r²SCAN+rVV10", "starting_structure": "a calculated one from the Alexandria database"}, "ground_state": {"method": "r²SCAN+rVV10", "program": "dft", "energy_above_hull_meV_per_atom": 11, "magnetic_order": "none"}, "notes_on_the_results": {"notes": ["Every transition is moved up by 0.50 eV, which makes the least direct gap 1.14 eV, as in HSE06. That is also its band gap.", "The transition across r²SCAN+rVV10's least direct gap, at Γ, is allowed: its Kane energy 2|p|²/m is 6.26 eV, as a mean over polarisations (9.4 along a, 9.4 along b and 0.00 along c). That is summed over the 2 transitions within about 0.03 eV of the lowest. Another strong transition lies only 0.07 eV higher, and isn't counted.", "The polarisations' onsets lie close together: their spread, from where one reaches 1 per μm to where all do, is 0.07 eV.", "Up to 8 eV, the mean ε₂, smoothed, has peaks of 6.5 at 4.0 eV, 7.3 at 5.2 eV and 9.3 at 7.0 eV.", "Light of 589 nm lies above the direct gap, so the index there is the real part of a complex one, which we haven't tested and which can change fast with the wavelength. The mean index rises by 0.0116 from 656 to 486 nm, for an Abbe number of 149.1, which doesn't count, since the crystal absorbs at or near those wavelengths.", "Sunlight (AM1.5G) offers 43.0 mA/cm² above the band gap of 1.14 eV, of which a film 500 nm thick on a mirror, with no reflection at its front, absorbs 40.7. With only the radiative loss of a perfect absorber with that gap, a film's efficiency would be 31.7%.", "Spin–orbit coupling, which is left out, narrows the least direct gap by 0.13 eV, and may move the onsets by as much.", "The remaining notes are on the crystal's structure and ground state.", "The ground state's band edges weren't searched for again with spin–orbit coupling, so its gap with that may be too wide."]}, "run_times": {"this_property": ["HSE06 single point with band energies (16 atoms, 36 k-points, bands at 2 k-points): 57 s on 32 vCPUs (AMD EPYC).", "r²SCAN+rVV10 single point with independent-particle optics, 2 runs (16 atoms, 72 k-points): 90 s (1 k-point for the optics, 26 empty bands) and 31 min (81 empty bands) on 4 vCPUs (AMD EPYC).", "Together these used 2.7 vCPU-hours."]}}